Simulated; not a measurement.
{"material": "PdSn₂", "family": "alloyed compounds of solder joints and wire bonds", "design": {"compound": "PdSn2", "pad_additive": "none", "pad_percent": 50, "solder_additive": "none", "solder_percent": 10}, "formula": "PdSn2", "started_from": "a measured structure of the plain compound (Solid State Sciences 6, 147, 2004; Crystallography Open Database 1536200)", "space_group_of_that_start": "I4_1/acd", "method": "r²SCAN, at 0 K, with the cell and atoms relaxed and without spin–orbit coupling", "check_against_measurements": {"summary": "For plain compounds the change of volume passed its check against diffraction, where differences between two missed by 1.6 percentage points (root mean square, 106 crystals), or 2.1 for those of Fe and Co (19). So did an additive's effect on it in alloys without Fe or Co, missing by 0.8 in 10 series. The heat was compared with calorimetry on 52 crystals, and on 11 additions, whose effects it missed by 3.7 kJ for each mole of atoms, against a bar of 2.5, and the energy above rivals is unchecked.", "properties": {"change of volume": {"bar": "missed, with an error in an additive's effect of 1.01 percentage points in alloys with Fe or Co, the only ones that missed, against a bar of 1 and 1.7 for predicting no change", "least_change_taken_as_resolved": "2.2 percentage points"}, "heat of reaction": {"bar": "missed, with an error in a change of 11 kJ for each mole of atoms, against a bar of 8 and 27 for predicting no change", "least_change_taken_as_resolved": "11.1 kJ/mol of atoms"}}}, "warnings": "The compound is in the lowest of the ordered structures that were tried, which isn't always the one that is known, and it may form only when hot or under pressure. Most measured compounds of Cu, Ni, Fe and Co give out more heat than is calculated, so a positive heat needn't mean that one doesn't form. The rivals are the elements and a list of binary compounds, calculated in the same way, with no solid solutions or ternary compounds. Phonons aren't tested.", "volume_change_on_forming_from_the_solid_elements_percent": -6.52, "heat_of_formation_kJ_per_mole_of_atoms": -40.47, "energy_above_its_rivals_kJ_per_mole_of_atoms": -2.36, "rivals_lowest_mixture_by_shares_of_the_atoms": {"PdSn": 0.444, "PdSn4": 0.556}, "largest_move_of_an_atom_on_relaxing_angstrom": 0.02, "largest_strain_of_the_cells_shape_percent": 0.1, "passes_the_test_of_stability": true, "test_of_stability": "On relaxing, no atom moves by over 0.6 Å and the cell's shape strains by at most 12%. The crystal also lies at most 5 kJ for each mole of atoms above its rivals, or, if the compound without additives already lies above its own rivals, at most 5 kJ more than that.", "volume_cubic_angstrom_per_atom": 21.827, "density_g_per_cm3": 8.72, "structure_before_relaxing": {"cell_angstrom": [[-3.2455, 3.2455, 12.1765], [3.2455, -3.2455, 12.1765], [3.2455, 3.2455, -12.1765]], "symbols": ["Pd", "Pd", "Pd", "Pd", "Pd", "Pd", "Pd", "Pd", "Sn", "Sn", "Sn", "Sn", "Sn", "Sn", "Sn", "Sn", "Sn", "Sn", "Sn", "Sn", "Sn", "Sn", "Sn", "Sn"], "fractional_positions": [[0.4417, 0.4417, -0.0], [0.3083, 0.8083, 0.5], [0.1917, 0.6917, 0.5], [0.5583, 0.5583, 0.0], [0.8083, 0.3083, 0.5], [0.9417, 0.9417, -0.0], [0.0583, 0.0583, 0.0], [0.6917, 0.1917, 0.5], [0.125, 0.6224, 0.9974], [0.625, 0.6276, 0.5026], [0.3724, 0.875, 0.9974], [0.3776, 0.375, 0.5026], [0.625, 0.1276, 0.0026], [0.125, 0.1224, 0.4974], [0.8776, 0.375, 0.0026], [0.8724, 0.875, 0.4974], [0.4078, 0.4078, 0.3156], [0.3422, 0.8422, 0.1844], [0.1578, 0.3422, 0.5], [0.5922, 0.9078, -0.0], [0.0922, 0.0922, 0.6844], [0.6578, 0.1578, 0.8156], [0.8422, 0.6578, 0.5], [0.9078, 0.5922, -0.0]]}, "structure_after_relaxing": {"cell_angstrom": [[-3.2658, 3.2658, 12.279], [3.2658, -3.2658, 12.279], [3.2658, 3.2658, -12.279]], "symbols": ["Pd", "Pd", "Pd", "Pd", "Pd", "Pd", "Pd", "Pd", "Sn", "Sn", "Sn", "Sn", "Sn", "Sn", "Sn", "Sn", "Sn", "Sn", "Sn", "Sn", "Sn", "Sn", "Sn", "Sn"], "fractional_positions": [[0.44161, 0.44161, 0.0], [0.30839, 0.80839, 0.5], [0.19161, 0.69161, 0.5], [0.55839, 0.55839, 0.0], [0.80839, 0.30839, 0.5], [0.94161, 0.94161, 0.0], [0.05839, 0.05839, 0.0], [0.69161, 0.19161, 0.5], [0.125, 0.62579, 1.00079], [0.625, 0.62421, 0.49921], [0.37579, 0.875, 1.00079], [0.37421, 0.375, 0.49921], [0.625, 0.12421, -0.00079], [0.125, 0.12579, 0.50079], [0.87421, 0.375, -0.00079], [0.87579, 0.875, 0.50079], [0.40861, 0.40861, 0.31722], [0.34139, 0.84139, 0.18278], [0.15861, 0.34139, 0.5], [0.59139, 0.90861, 0.0], [0.09139, 0.09139, 0.68278], [0.65861, 0.15861, 0.81722], [0.84139, 0.65861, 0.5], [0.90861, 0.59139, 0.0]]}, "unused_percentage": "Where the design's additive is \"none\", nothing is added, and the percentage beside it has no effect.", "run_times": ["r²SCAN relaxation of the cell, 2 runs (24 atoms): 67 to 171 s each on 16 vCPUs (AMD EPYC).", "r²SCAN bands in the DFT code (24 atoms): 35 s on 16 vCPUs (AMD EPYC)."]}